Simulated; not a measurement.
{"series": "Knocking atoms off bare VN(100), along the normal", "what_changes": "the kicked atoms", "about": "These values are gathered from the members' own records, and the series may have further members that aren't given here. A pair of members is compared in the methods that have both. The methods disagree on it if two put it in opposite orders, each by more than any stated margin, and it's otherwise too close to tell if one is within that margin. Signs are counted likewise. A percentage is null where the mean size is within the margin. Agreement between methods doesn't show that they're right.", "quantities": [{"quantity": "the least kick that takes it off, in eV", "methods_and_checks": ["Molecular dynamics in r²SCAN in VASP, on few k-points, with each threshold found to within 3%. Where surfaces are compared, each has one site, chosen for its few bonds to the host, and beside a foreign atom if any is. It needn't be the easiest site. A group's atoms all get the same velocity, and the threshold for a recoil of just one of them could be quite different. A sample was searched again in other functionals. Three thresholds in r²SCAN were checked against electron-beam damage. A threshold's largest part is the energy to free an atom, which was checked by 24 elements' cohesive energies, without zero-point or spin–orbit terms. In r²SCAN those are a mean of 0.36 eV (6%) off, and the differences between elements 0.51 eV (25%), of which 94% have the right sign. The three thresholds meet the marks that were set beforehand, and those differences miss theirs, of 20%. Neither check has a surface of this sort, so it's unchecked."], "members": [{"member": "N from atom 56, with 5 bonds to V", "note": "Its own record lists doubts.", "r²SCAN": 7.88}, {"member": "V from atom 48, with 5 bonds to N", "note": "Its own record lists doubts.", "r²SCAN": 8.06}]}, {"quantity": "the frozen removal energy, in eV", "methods_and_checks": ["In VASP, on few k-points. The energy to take the kicked atoms far away with every atom frozen, theirs and the slab's, as single points on the r²SCAN structure. The slab and the free atoms are each neutral, and each the lowest that a few starting spins led to. The other methods start from r²SCAN's electronic states, and only rVV10 has long-range dispersion. Nothing relaxes, so it's more than a desorption energy. It can't be measured."], "members": [{"member": "N from atom 56, with 5 bonds to V", "note": "Its own record lists doubts.", "r²SCAN": 7.15, "r²SCAN+rVV10": 7.32, "PBEsol": 7.8, "RPBE": 6.67}, {"member": "V from atom 48, with 5 bonds to N", "note": "Its own record lists doubts.", "r²SCAN": 8.02, "r²SCAN+rVV10": 8.34, "PBEsol": 9.32, "RPBE": 7.34}], "agreement": {"margin": 0.1, "all methods": {"on_each_member's_sign": {"agree": 2, "disagree": 0}, "on_each_pair's_order": {"agree": 1, "disagree": 0}}, "r²SCAN+rVV10 against r²SCAN": {"on_each_member's_sign": {"agree": 2, "disagree": 0}, "on_each_pair's_order": {"agree": 1, "disagree": 0}, "mean_difference": 0.245, "mean_absolute_difference_as_percent_of_the_mean_size": 3.2, "mean_absolute_difference_in_changes_between_members_as_percent_of_their_mean_size": 17.2}, "PBEsol against r²SCAN": {"on_each_member's_sign": {"agree": 2, "disagree": 0}, "on_each_pair's_order": {"agree": 1, "disagree": 0}, "mean_difference": 0.975, "mean_absolute_difference_as_percent_of_the_mean_size": 12.9, "mean_absolute_difference_in_changes_between_members_as_percent_of_their_mean_size": 74.7}, "RPBE against r²SCAN": {"on_each_member's_sign": {"agree": 2, "disagree": 0}, "on_each_pair's_order": {"agree": 1, "disagree": 0}, "mean_difference": -0.58, "mean_absolute_difference_as_percent_of_the_mean_size": 7.6, "mean_absolute_difference_in_changes_between_members_as_percent_of_their_mean_size": 23.0}}}]}